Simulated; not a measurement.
{"formula": "Cu6SnWS8", "space_group": "F-43m", "property": "refractive index and optical absorption", "method": {"name": "r²SCAN by independent particles, moved to HSE06's gap, without excitons, local fields, phonons or spin–orbit coupling", "program": "dft", "known_error": "In our tests on 54 crystals with direct gaps over 1.2 eV, it missed the refractive index measured below the gap by 3% on average, while Abbe numbers were about a quarter too high, and absorption near the edge was often only half the measured."}, "notes": ["The onsets share the error of HSE06's gap. In our tests on nine compounds of Cu with an early transition metal, HSE06 was usually too wide, by 0.3 eV on average, and in two such oxides of Ag it was within 0.25.", "The remaining notes are on the crystal's structure and ground state.", "r²SCAN puts Cu's and Ag's filled d levels too high, so such a compound's gap is typically 0.6 to 1.1 eV too narrow, and can close."], "caution": "Some of these results are doubtful; see the notes after them.", "values": {"refractive_index_at_long_wavelengths": 2.72, "electronic_permittivity": 7.38, "refractive_index_at_589_nm": 3.04, "abbe_number": null, "onset_of_direct_absorption_at_1_per_μm_eV": 1.62, "onset_above_band_gap_eV": 0.01, "onset_of_direct_absorption_at_10_per_μm_eV": 2.48, "direct_absorption_at_589_nm_per_μm": 4.5, "efficiency_of_an_ideal_solar_cell_0.5_μm_thick_by_direct_absorption_percent": 29.4}, "structure": {"cell": {"a": 10.806}, "sites": [["Cu", "24f", 0.2515, 0, 0], ["Sn", "4c", 0.25, 0.25, 0.25], ["W", "4a", 0, 0, 0], ["S", "16e", 0.3803, 0.3803, 0.3803], ["S", "16e", 0.8795, 0.8795, 0.8795]], "relaxed_in": "r²SCAN", "starting_structure": "a calculated one from the Materials Cloud three-dimensional crystals database, as copied in the data set Massive Atomic Diversity"}, "ground_state": {"method": "r²SCAN", "program": "dft", "energy_above_hull_meV_per_atom": 0, "magnetic_order": "none"}, "notes_on_the_results": {"notes": ["Every transition is moved up by 0.83 eV, which makes the least direct gap 1.60 eV, as in HSE06. That is also its band gap.", "The transition across r²SCAN's least direct gap, at Γ, is allowed: its Kane energy 2|p|²/m is 2.3 eV, as a mean over polarisations. That is summed over the 3 transitions within about 0.03 eV of the lowest.", "Up to 9 eV, the mean ε₂, smoothed, has peaks of 5.7 at 3.0 eV, 9.2 at 4.6 eV, 9.1 at 7.0 eV and 7.3 at 8.7 eV.", "Light of 589 nm lies above the direct gap, so the index there is the real part of a complex one, which we haven't tested and which can change fast with the wavelength. The index rises by 0.2572 from 656 to 486 nm, for an Abbe number of 7.9, which doesn't count, since the crystal absorbs at or near those wavelengths.", "Sunlight (AM1.5G) offers 25.3 mA/cm² above the band gap of 1.60 eV, of which a film 500 nm thick on a mirror, with no reflection at its front, absorbs 24.5. With only the radiative loss of a perfect absorber with that gap, a film's efficiency would be 29.4%. That is as uncertain as the absorption near the edge.", "The shift exceeds the gap that it corrects, so the strength of the absorption near the edge is uncertain.", "The remaining notes are on the crystal's structure and ground state.", "Learned potentials relaxed some other structures of this formula and put them higher, and DFT didn't calculate them, so one may still be lower."]}, "run_times": {"this_property": ["HSE06 single point (16 atoms, 4×4×4 k-mesh): 53 s on 16 vCPUs (Intel Xeon).", "r²SCAN single point with independent-particle optics, 2 runs (16 atoms, 5×5×5 k-mesh): 19 s (1 k-point for the optics, 28 empty bands) and 3.4 min (67 empty bands) on 4 vCPUs (AMD EPYC).", "Together these used 29 vCPU-minutes."]}}